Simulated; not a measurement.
{"formula": "C16H28Mg3N2O24", "space_group": "P-1", "property": "relaxed structure and formation energy", "method": {"name": "r²SCAN+rVV10", "program": "dft", "known_error": "On molecular and organic crystals with hydrogen in our tests, none with a Hubbard U, it put 14 formation energies 0.1 eV per atom below their measured enthalpies, and made volumes 5% too small, on average. Its competing phases and elements may have used any of our builds. Put on one zero, their energies agreed within 0.13 meV per atom in nine of ten, but about one magnetic run in fifty ended in another state."}, "notes": ["The hull is built from a list of measured and predicted phases of these elements, in the same method. Most of those were relaxed by a learned potential and then loosely by DFT, which in a few left the potential's cell as it was.", "The formation energy leaves out zero-point energy, which matters with so much hydrogen.", "An organic compound can lie far above the hull and still keep, since its bonds change only over high barriers.", "The groups are judged by their atoms' distances, and leave out bonds to metals.", "A label such as H1 counts that element's sites, in the structure's order.", "The formation energy is relative to N₂ molecules, H₂ molecules, hcp Mg, graphite and O₂ molecules.", "Our list of phases has no other structure of this formula, so none was compared.", "The gap in r²SCAN+rVV10 is typically 20 to 30% too narrow, by our tests."], "values": {"formation_energy_eV_per_atom": -1.03, "energy_above_hull_meV_per_atom": 93, "cohesive_energy_eV_per_atom": 4.76, "band_gap_eV": 3.41, "gap_is_direct": true, "least_direct_gap_eV": 3.41, "density_g_per_cm3": 1.84, "volume_Å3_per_atom": 8.72, "magnetic_order": "none", "covalent_groups_of_non_metals_per_formula_unit": {"C8H2NO6": 2, "H2O": 12}, "dimensions_of_bonding": 1, "is_polar": false, "nearest_neighbours_Å": {"H–O": 0.97, "H–C": 1.08, "C–O": 1.25, "N–C": 1.33, "C–C": 1.39, "Mg–O": 2.03}, "neighbours": {"N": "2 C at 1.33 Å (121° apart) and 1 Mg at 2.15 Å", "H1, H4, H6, H8, H10, H13 and H14": "1 O at 0.97 to 0.98 Å, facing 1 O at 1.77 to 2.00 Å (O–H···O 163 to 178°)", "H2, H3, H5 and H7": "1 O at 0.98 to 0.99 Å, facing 1 O at 1.70 to 1.75 Å (O–H···O 165 to 177°)", "H9 and H11": "1 C at 1.08 Å", "H12": "1 O at 0.97 Å, facing 1 O at 2.17 Å (O–H···O 166°)", "Mg1": "6 O (2 at 2.03, 2 at 2.04 and 2 at 2.05 Å) [MgO₆ octahedron]", "Mg2": "6 O at 2.06 to 2.22 Å and 1 N at 2.15 Å [MgO₆N pentagonal bipyramid]", "C1, C3 and C8": "2 O at 1.25 to 1.27 Å (120 to 127° apart) and 1 C at 1.49 to 1.51 Å", "C2 and C5": "1 N at 1.33 Å and 2 C at 1.39 to 1.51 Å", "C4 and C7": "1 H at 1.08 Å and 2 C at 1.39 Å (C–C–C 118°)", "C6": "3 C (2 at 1.39 and 1 at 1.49 Å)", "O1, O2, O3, O10 and O12": "2 H at 0.97 to 0.99 Å (104 to 109° apart) and 1 Mg at 2.03 to 2.08 Å", "O4": "2 H at 0.98 Å (106° apart)", "O5 and O7": "1 C at 1.25 Å", "O6, O8, O9 and O11": "1 C at 1.26 to 1.27 Å and 1 Mg at 2.19 to 2.22 Å"}, "lowest_mixture_of_other_formulas": [{"formula": "H2O", "space_group": "R-3", "share_of_atoms": 0.37, "formation_energy_eV_per_atom": -1.067, "structure_is_from": "the Materials Project"}, {"formula": "NH4HCO3", "space_group": "Pccn", "share_of_atoms": 0.274, "formation_energy_eV_per_atom": -0.965, "structure_is_from": "the Materials Project"}, {"formula": "MgCO3", "space_group": "R-3c", "share_of_atoms": 0.205, "formation_energy_eV_per_atom": -2.26, "structure_is_from": "the Materials Project"}, {"formula": "C", "share_of_atoms": 0.151}], "energy_above_that_mixture_meV_per_atom": 93}, "structure": {"cell": {"a": 7.123, "b": 8.899, "c": 10.916, "alpha": 74.49, "beta": 74.66, "gamma": 78.29}, "sites": [["N", "2i", 0.2807, 0.3795, 0.3238], ["H", "2i", 0.041, 0.0025, 0.7494], ["H", "2i", 0.0664, 0.7412, 0.7033], ["H", "2i", 0.0886, 0.6865, 0.995], ["H", "2i", 0.0908, 0.8644, 0.5704], ["H", "2i", 0.1093, 0.1566, 0.7581], ["H", "2i", 0.1233, 0.2495, 0.036], ["H", "2i", 0.2401, 0.5396, 0.8403], ["H", "2i", 0.2255, 0.4818, 0.7201], ["H", "2i", 0.2861, 0.6026, 0.5256], ["H", "2i", 0.3419, 0.9578, 0.0557], ["H", "2i", 0.3412, 0.7226, 0.1096], ["H", "2i", 0.355, 0.7921, 0.6929], ["H", "2i", 0.349, 0.9739, 0.6295], ["H", "2i", 0.3962, 0.986, 0.9015], ["Mg", "1a", 0, 0, 0], ["Mg", "2i", 0.294, 0.1367, 0.3227], ["C", "2i", 0.2538, 0.2831, 0.5517], ["C", "2i", 0.2766, 0.4185, 0.434], ["C", "2i", 0.2877, 0.4244, 0.0984], ["C", "2i", 0.2912, 0.5709, 0.4357], ["C", "2i", 0.2998, 0.4862, 0.2116], ["C", "2i", 0.3163, 0.6827, 0.318], ["C", "2i", 0.3224, 0.64, 0.2032], ["C", "2i", 0.3271, 0.8484, 0.3182], ["O", "2i", 0.007, 0.8454, 0.6587], ["O", "2i", 0.0185, 0.2251, 0.0047], ["O", "2i", 0.0221, 0.0764, 0.8043], ["O", "2i", 0.2228, 0.5769, 0.7501], ["O", "2i", 0.2369, 0.3077, 0.6622], ["O", "2i", 0.2514, 0.1514, 0.5286], ["O", "2i", 0.2699, 0.5219, 0.9942], ["O", "2i", 0.2795, 0.8907, 0.4253], ["O", "2i", 0.2894, 0.2773, 0.1213], ["O", "2i", 0.2979, 0.9524, 0.9797], ["O", "2i", 0.3775, 0.9471, 0.2127], ["O", "2i", 0.4087, 0.885, 0.6896]], "relaxed_in": "r²SCAN+rVV10", "before_relaxation": {"source": "a measured one from the Crystallography Open Database", "space_group": "P-1", "cell": {"a": 7.274, "b": 8.955, "c": 11.032, "alpha": 74.72, "beta": 74.71, "gamma": 79.03}, "sites": [["N", "2i", 0.283, 0.3786, 0.3237], ["H", "2i", 0.042, 0.018, 0.757], ["H", "2i", 0.056, 0.762, 0.692], ["H", "2i", 0.069, 0.698, 0.991], ["H", "2i", 0.076, 0.857, 0.587], ["H", "2i", 0.089, 0.151, 0.766], ["H", "2i", 0.094, 0.255, 0.033], ["H", "2i", 0.227, 0.546, 0.828], ["H", "2i", 0.234, 0.494, 0.729], ["H", "2i", 0.2845, 0.5987, 0.5115], ["H", "2i", 0.332, 0.959, 0.044], ["H", "2i", 0.337, 0.7118, 0.1252], ["H", "2i", 0.357, 0.817, 0.687], ["H", "2i", 0.375, 0.964, 0.637], ["H", "2i", 0.382, 0.982, 0.919], ["Mg", "1a", 0, 0, 0], ["Mg", "2i", 0.2933, 0.1371, 0.323], ["C", "2i", 0.2538, 0.2842, 0.5505], ["C", "2i", 0.2787, 0.4184, 0.4333], ["C", "2i", 0.2883, 0.4229, 0.1005], ["C", "2i", 0.2919, 0.5716, 0.4344], ["C", "2i", 0.3004, 0.4867, 0.2129], ["C", "2i", 0.3162, 0.6828, 0.3188], ["C", "2i", 0.3208, 0.6399, 0.204], ["C", "2i", 0.3238, 0.8497, 0.3179], ["O", "2i", 0.003, 0.845, 0.6575], ["O", "2i", 0.0115, 0.2225, 0.0113], ["O", "2i", 0.0265, 0.0776, 0.8058], ["O", "2i", 0.2213, 0.5785, 0.7511], ["O", "2i", 0.2365, 0.3103, 0.659], ["O", "2i", 0.2533, 0.1531, 0.5271], ["O", "2i", 0.2676, 0.519, 0.9987], ["O", "2i", 0.2758, 0.8915, 0.4237], ["O", "2i", 0.2903, 0.2762, 0.124], ["O", "2i", 0.2919, 0.9599, 0.9803], ["O", "2i", 0.3745, 0.9461, 0.2133], ["O", "2i", 0.4135, 0.887, 0.6882]]}}, "measured": ["Measured at 100 K: a = 7.274 Å, b = 8.955 Å, c = 11.032 Å, α = 74.72°, β = 74.71° and γ = 79.03° (Das et al., Dalton Transactions, 2009; COD 7000630). The relaxed volume is 4.0% smaller. In the measured cell, the relaxed fractional coordinates put every atom but H within 0.08 Å of its measured place, and every H within 0.22 Å. A measured place of H is often rough, above all where it was found with X-rays, which hardly see H and put it too near the atom that it is bonded to."], "notes_on_the_results": {"notes": ["DFT reaches this structure both by itself and after a learned potential has taken the relaxation's first steps. No distortion of lower symmetry was looked for, except any that an order of spins or orbitals brings, so the crystal may be unstable against one.", "The strongest bonds, judged by their lengths, form chains and separate MgO₆H₁₂ and H₂O groups, and the shortest contact between those is H–O at 1.70 Å. Between atoms other than H it is O–O at 2.67 Å.", "No moments survive from a start with parallel spins.", "The band gap is direct, at the zone-boundary point k = (0, 0, 0.5). Here k is in the reciprocal axes of the conventional cell."]}, "run_times": {"relaxation_and_ground_state": ["The learned potential PET-MAD, first guess at the structure, which DFT may not use (73 atoms): 48 s on 4 vCPUs (AMD EPYC).", "r²SCAN+rVV10 single point, 2 runs (73 atoms, 18 k-points, spin-polarised): 17 to 21 s each on 16 vCPUs (AMD EPYC).", "r²SCAN+rVV10 relaxation, 3 runs (73 atoms): from 22 s (12 k-points, 9 steps) to 41 s (18 k-points, 11 steps) on 16 vCPUs (AMD EPYC), summing to 1.7 min.", "r²SCAN+rVV10 single point with band energies, 3 runs (73 atoms, 18 k-points): from 17 s (bands at 15 k-points) to 35 s (bands at 96 k-points) on 16 vCPUs (AMD EPYC), summing to 86 s.", "Together these used 63 vCPU-minutes."]}}